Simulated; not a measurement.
{"formula": "Lu2O3", "space_group": "Ia-3", "property": "spin–orbit splittings at the band edges", "method": {"name": "r²SCAN with spin–orbit coupling", "program": "dft", "known_error": "In our tests on 11 semiconductors with no atom heavier than tellurium, r²SCAN's split-off energies were typically 5% under the measured ones (in Carrier and Wei, arXiv:cond-mat/0403409), while its gaps are usually too narrow, and its spin splittings have had only one test against measurement (Sakano et al., arXiv:1205.3005)."}, "notes": ["The bands, and so the gap, were made self-consistent with spin–orbit coupling, with no atom moved.", "The crystal has an inversion, which with time reversal keeps every level twofold, so no band's spins are split.", "r²SCAN puts lutetium's filled 4f level too high, so it may form the valence top here or mix into it, where a real crystal's doesn't.", "The remaining notes are on the crystal's structure and ground state.", "The gap in r²SCAN is typically 20 to 30% too narrow, by our tests."], "caution": "Some of these results are doubtful; see the notes after them.", "values": {"r²SCAN_gap_without_the_coupling_eV": 4.1, "r²SCAN_gap_with_the_coupling_eV": 3.89, "valence_top_at": "Γ", "conduction_bottom_at": "Γ", "valence_spin_splitting_meV": 0, "valence_spin_splitting_coefficient_α_eV_Å": 0, "conduction_spin_splitting_meV": 0, "conduction_spin_splitting_coefficient_α_eV_Å": 0}, "measured": ["The measured band gap is 5.79 eV, at an unstated temperature, taken here to be of the form with space group Ia-3 (quoted by Gillen et al., arXiv:1208.0503, 2012).", "A measured gap includes the effects of vibrations and of spin–orbit coupling, which usually narrow it, and an optical one is lower again by the exciton's binding. Where the gap is indirect, a value that isn't said to be direct or indirect may be the lowest direct gap.", "Measured: band gap 5.5 eV.", "Measured: band gap 5.5 eV (optical edge).", "Measured: band gap 5.8 eV (cubic)."], "structure": {"cell": {"a": 10.358}, "sites": [["Lu", "8a", 0, 0, 0], ["Lu", "24d", 0.2831, 0, 0.25], ["O", "48e", 0.0975, 0.1417, 0.6298]], "relaxed_in": "r²SCAN", "starting_structure": "a calculated one from the Materials Project"}, "ground_state": {"method": "r²SCAN", "program": "dft", "energy_above_hull_meV_per_atom": 0, "magnetic_order": "none"}, "notes_on_the_results": {"notes": ["Without the coupling, the valence edge at Γ is a threefold level. With it, the second pair of levels there lies 106 meV lower than the first, and the third 106 meV lower. The closest fit to one threefold level has a split-off energy of 106 meV, with the reverse of the coupling's sign in p orbitals. That doesn't count as a value, since without the coupling another level lies only 255 meV beyond it, and may be among those pairs.", "Without the coupling, the conduction edge isn't a threefold level that lies clear of the other bands, so it gets no split-off energy.", "The remaining notes are on the crystal's structure and ground state.", "Learned potentials relaxed some other structures of this formula and put them higher, and DFT didn't calculate them, so one may still be lower."]}, "run_times": {"this_property": ["r²SCAN+SOC single point with band energies (40 atoms, 3×3×3 k-mesh, with a search for the band edges): 14 min on 16 vCPUs (AMD EPYC)."]}}